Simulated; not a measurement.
{"formula": "LiAlSi", "space_group": "F-43m", "property": "Seebeck coefficient against doping and temperature", "of": {"carriers": "electrons"}, "method": {"name": "Boltzmann equation at a constant relaxation time, on r²SCAN's bands with spin–orbit coupling", "program": "The DFT code and BoltzTraP2 26.3.1", "known_error": "In our tests on 18 doped crystals with gaps under 1 eV in r²SCAN, it missed 76 measured coefficients by 24 μV/K in the median, and nine in ten by under 100."}, "notes": ["BoltzTraP2 interpolated the bands from 261 k-points that symmetry leaves distinct, and misses further points near the edges by about 2 meV.", "Each mass is that of one parabolic band with as many electrons and the same conductivity or Seebeck coefficient. Those are of the electrons alone, and count the undoped crystal's own among them.", "While one sign of carrier conducts, the coefficient depends on how the relaxation time changes with energy, and not on its length. The second set of values has scattering in proportion to the density of states, which in doped crystals missed measurements by more, nearly always falling short, and sometimes had the wrong sign.", "Doping only moves the Fermi level in the static crystal's bands, which is crude at 10²¹ per cm³. Phonon drag and polarons are left out, and whether the crystal can be so doped or so heated isn't calculated."], "caution": "Some of these results are doubtful; see the notes after them.", "values": {"net_doping_per_cm3": [1e+18, 1e+19, 1e+20, 1e+21], "seebeck_coefficient_microvolt_per_K": {"300 K": [-432, -243, -86, -26], "600 K": [-27, -267, -151, -54], "900 K": [29, -64, -189, -82]}, "seebeck_coefficient_with_scattering_by_density_of_states_microvolt_per_K": {"300 K": [-383, -196, -54, -4], "600 K": [-144, -245, -104, -12], "900 K": [-69, -126, -136, -23]}, "conductivity_over_relaxation_time_1e18_per_ohm_m_s": {"300 K": [0.1, 1.0, 9.7, 71], "600 K": [0.55, 1.1, 9.3, 71], "900 K": [2.6, 2.7, 9.0, 70]}, "undoped_seebeck_coefficient_microvolt_per_K": {"300 K": 41, "600 K": 42, "900 K": 40}, "undoped_seebeck_coefficient_with_scattering_by_density_of_states_microvolt_per_K": {"300 K": -160, "600 K": -95, "900 K": -61}, "undoped_conductivity_over_relaxation_time_1e18_per_ohm_m_s": {"300 K": 0.01, "600 K": 0.55, "900 K": 2.6}, "undoped_carriers_of_each_sign_per_cm3": {"300 K": 4.8e+16, "600 K": 2.7e+18, "900 K": 1.4e+19}, "fermi_level_above_the_conduction_band_bottom_eV": {"300 K": [-0.07, 0.0, 0.11, 0.46], "600 K": [-0.13, -0.06, 0.09, 0.45], "900 K": [-0.12, -0.1, 0.06, 0.43]}, "conductivity_mass_in_electron_masses": {"300 K": [0.27, 0.27, 0.29, 0.39], "600 K": [0.29, 0.29, 0.3, 0.4], "900 K": [0.31, 0.31, 0.32, 0.4]}, "seebeck_mass_in_electron_masses": {"300 K": [0.64, 0.64, 0.65, 0.87], "600 K": [0.65, 0.65, 0.66, 0.91], "900 K": [0.68, 0.68, 0.7, 0.95]}, "highest_power_factor_over_relaxation_time_1e10_W_per_m_K2_s": {"300 K": 7.8, "600 K": 21, "900 K": 47}, "doping_at_that_power_factor_per_cm3": {"300 K": 4e+19, "600 K": 1e+20, "900 K": 1e+21}, "seebeck_coefficient_at_that_power_factor_microvolt_per_K": {"300 K": -137, "600 K": -133, "900 K": -82}, "with_a_coefficient_of_at_least_100_microvolt_per_K": {"highest_power_factor_over_relaxation_time_1e10_W_per_m_K2_s": {"900 K": 42}, "doping_at_that_power_factor_per_cm3": {"900 K": 5e+20}, "seebeck_coefficient_at_that_power_factor_microvolt_per_K": {"900 K": -101}}, "gap_of_these_bands_eV": 0.3}, "structure": {"cell": {"a": 5.918}, "sites": [["Li", "4a", 0, 0, 0], ["Al", "4b", 0.5, 0.5, 0.5], ["Si", "4c", 0.25, 0.25, 0.25]], "relaxed_in": "r²SCAN", "starting_structure": "a measured one from the Crystallography Open Database"}, "ground_state": {"method": "r²SCAN", "program": "dft", "energy_above_hull_meV_per_atom": 0, "magnetic_order": "none"}, "notes_on_the_results": {"notes": ["The undoped crystal's own electrons and holes change the coefficient by 10 μV/K or more up to 10¹⁹ per cm³ at 600 K and up to 10²⁰ at 900 K, and the second set's often at heavier doping and lower temperature too. Those values, of which some even have their sign reversed, hang on the gap, and on giving electrons and holes the same relaxation time. r²SCAN usually makes a gap too narrow. HSE06 gives these bands a gap of 0.47 eV.", "The bands have a gap of 0.30 eV, against a gap of 0.31 eV without spin–orbit coupling.", "Within 0.3 eV of their bottom, the conduction bands have minima at X (3 valleys). Valleys with a barrier of under 15 meV between them count as one.", "The undoped values hang on the gap, and the coefficient above all on the assumption that electrons and holes have the same relaxation time. At 300, 600 and 900 K the two sets disagree even in its sign, so the bands alone don't settle it. At 300 K they hold only for a perfect crystal, since a real one's defects can outnumber so few carriers.", "The highest power factor is sought among the dopings of 10¹⁷ to 10²¹ per cm³ that give the coefficient the carriers' own sign, and leave the Fermi level within 0.5 eV of the gap. At 900 K it is still rising at one of those limits. At 900 K its coefficient is under 100 μV/K in size, so the carriers' own conduction of heat would leave a poor thermoelectric.", "The remaining notes are on the crystal's structure and ground state.", "In r²SCAN, a gap as narrow as this crystal's is often half the real one, or less."]}, "run_times": {"this_property": ["r²SCAN+SOC single point with band energies, 4 runs (3 atoms, 7×7×7 k-mesh): from 6 s (bands at 35 k-points) to 10 s (bands at 75 k-points) on 4 vCPUs, summing to 29 s.", "BoltzTraP2, band interpolation and Boltzmann transport (3 atoms, 10 bands, 261 irreducible k-points): 25 s on 4 vCPUs (AMD EPYC).", "BoltzTraP2, band interpolation and search for valleys (3 atoms, 10 bands, 261 irreducible k-points): 31 s on 4 vCPUs (AMD EPYC).", "Together these used 5.7 vCPU-minutes."]}}